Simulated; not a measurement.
{"formula": "La2SiP4", "space_group": "P2_1/m", "property": "electric field gradients and quadrupole couplings", "method": {"name": "r²SCAN", "program": "dft", "known_error": "In our tests on 74 crystals, 83 quadrupole couplings of various elements lay typically 10% from the measured ones, and within 25% four times in five, though small ones can be far off."}, "notes": ["The gradients are for atoms at rest. Vzz is the tensor's principal value of largest size. A coupling is the size of eQVzz/h, for the isotope's tabulated quadrupole moment Q (Stone, IAEA, INDC(NDS)-0833, 2021). A site's number counts its element's sites in the structure's order."], "caution": "Some of these results are doubtful; see the notes after them.", "values": {"sites": {"La1": {"Vzz_1e21_V_per_m2": -8.18, "asymmetry": 0.7, "Vzz_axis": "along b", "isotope": "139La", "quadrupole_coupling_size_MHz": 40.8, "highest_NQR_line_MHz": 8.27}, "La2": {"Vzz_1e21_V_per_m2": -3.13, "asymmetry": 0.37, "Vzz_axis": "at 34° to its shortest bond (to P)", "isotope": "139La", "quadrupole_coupling_size_MHz": 15.6, "highest_NQR_line_MHz": 3.29}, "Si": {"Vzz_1e21_V_per_m2": 2.75, "asymmetry": 0.35}, "P1": {"Vzz_1e21_V_per_m2": -6.13, "asymmetry": 0.17}, "P2": {"Vzz_1e21_V_per_m2": 5.12, "asymmetry": 0.44}, "P3": {"Vzz_1e21_V_per_m2": 11.7, "asymmetry": 0.71}}}, "structure": {"cell": {"a": 7.072, "b": 5.505, "c": 8.675, "beta": 107.46}, "sites": [["La", "2e", 0.2248, 0.25, 0.4378], ["La", "2e", 0.2633, 0.25, 0.937], ["Si", "2e", 0.7623, 0.25, 0.8079], ["P", "2e", 0.9197, 0.25, 0.0705], ["P", "2e", 0.9345, 0.25, 0.6316], ["P", "4f", 0.5027, 0.5211, 0.7384]], "relaxed_in": "r²SCAN", "starting_structure": "a calculated one from the Alexandria database"}, "ground_state": {"method": "r²SCAN", "program": "dft", "energy_above_hull_meV_per_atom": 96, "magnetic_order": "none"}, "notes_on_the_results": {"notes": ["At Si, P1, P2 and P3, a coarser mesh of k-points may change the gradient by up to a quarter, or by 0.04 × 10²¹ V/m² where it is small."]}, "run_times": {"this_property": ["r²SCAN single point with electric field gradients, 2 runs (14 atoms): 24 s (588 k-points) and 24 s (294 k-points) on 16 vCPUs (Intel Xeon)."]}}